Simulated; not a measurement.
{"formula": "SrMgI4", "space_group": "P2/m", "property": "effective masses", "method": {"name": "r²SCAN+rVV10 without spin–orbit coupling or phonons, as the bare bands' conductivity masses, averaged over each edge's carriers at 300 K", "program": "The DFT code and BoltzTraP2 26.3.1", "known_error": "In our tests against HSE06 with spin–orbit coupling, r²SCAN's mean masses were 8% off for the electrons of 12 semiconductors and 13% off for the holes of nine, which were mostly too light."}, "notes": ["The layers lie in the bc plane.", "A carrier's mass is the harmonic mean over directions.", "The distance to the next band is the least at one k-point, among the states within 0.1 eV of the edge.", "Spin–orbit coupling on its heavy atoms can change the masses markedly.", "The remaining notes are on the crystal's structure and ground state.", "The gap of a halide in r²SCAN+rVV10 is typically 25 to 35% too narrow, by our tests.", "With spin–orbit coupling a gap in r²SCAN+rVV10 is usually too narrow, so it needn't be nearer the real one than the gap without."], "structure": {"cell": {"a": 6.925, "b": 4.386, "c": 7.836, "beta": 88.97}, "sites": [["Sr", "1a", 0, 0, 0], ["Mg", "1f", 0, 0.5, 0.5], ["I", "2m", 0.2406, 0, 0.6407], ["I", "2n", 0.2608, 0.5, 0.1951]], "relaxed_in": "r²SCAN+rVV10", "starting_structure": "a calculated one, made by putting other elements into a structure from the Materials Project or the Crystallography Open Database and relaxing it with the learned potential PET-OMat"}, "values": {"electron_mass_mₑ": 0.4, "electron_masses_by_direction_mₑ": {"along b": 0.29, "along c": 0.38, "along a": 0.68}, "electron_mass_within_layers_mₑ": 0.33, "electron_density_of_states_mass_mₑ": 0.41, "effective_density_of_conduction_states_at_300_K_per_cm3": 6.6e+18, "conduction_bottom_at": "Γ", "distance_to_the_next_conduction_band_eV": 0.73, "hole_mass_mₑ": 0.96, "hole_masses_by_direction_mₑ": {"at 2° from the normal to the bc plane": 0.43, "at 2° from c": 2.1, "along b": 3.1}, "hole_mass_within_layers_mₑ": 2.5, "hole_density_of_states_mass_mₑ": 1.4, "effective_density_of_valence_states_at_300_K_per_cm3": 4.3e+19, "valence_top_at": "Γ", "distance_to_the_next_valence_band_eV": 0.1}, "ground_state": {"method": "r²SCAN+rVV10", "program": "dft", "energy_above_hull_meV_per_atom": 40, "magnetic_order": "none"}, "run_times": {"this_property": ["r²SCAN+rVV10 single point with band energies, 2 runs (6 atoms, 48 k-points): 12 s (bands at 53 k-points) and 17 s (bands at 70 k-points) on 4 vCPUs (Intel Xeon).", "r²SCAN+rVV10 single point with band energies, 4 runs (6 atoms, 48 k-points): from 6 s to 11 s (both of those: bands at 320 k-points) on 16 vCPUs, summing to 32 s.", "BoltzTraP2, band interpolation and Boltzmann transport (6 atoms, 5 bands, 635 irreducible k-points): 21 s on 4 vCPUs (AMD EPYC).", "Together these used 12 vCPU-minutes."]}}